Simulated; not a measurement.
{"formula": "NbCo", "space_group": "R-3m", "property": "Bader charges", "method": {"name": "r²SCAN, with Bader's analysis of the density", "program": "our DFT code", "known_error": "In our tests on over 100 crystals, our DFT code's and VASP's mean charges of an element differed by 0.01 e in the median, and by about 0.3 e at most, in perchlorates, where our DFT code's match a calculation with all the electrons."}, "notes": ["Sites are numbered by element in the order of the structure's list, and are given only where an element's atoms differ by 0.05 e or more.", "A range is over the atoms of one site, which the magnetic order or its distortion makes unlike.", "A Bader charge is not an oxidation state: in a salt it's usually smaller, and in an alloy it also counts how the atoms share the space.", "Our own script averages the atoms' charges, and gives any maximum of the density on a bond between two like atoms of a non-metal or metalloid to those atoms.", "Electrons between the atoms, as in an electride, count as an atom's unless the density has a maximum there.", "The remaining notes are on the crystal's structure and ground state.", "r²SCAN puts the magnetic metals Cr, Fe and Co too low in energy beside many of their compounds, so one that has been made can seem unstable, most of all where that element is among its competing phases.", "r²SCAN can give a metal moments that are too large, or that the real one lacks, and can choose the wrong order."], "caution": "The crystal's structure or ground state is in some doubt; see the notes after the results.", "structure": {"cell": {"a": 4.932, "c": 52.251}, "sites": [["Nb", "3a", 0, 0, 0], ["Nb", "6c", 0, 0, 0.0838], ["Nb", "6c", 0, 0, 0.1729], ["Nb", "6c", 0, 0, 0.2246], ["Nb", "6c", 0, 0, 0.2739], ["Nb", "6c", 0, 0, 0.3263], ["Nb", "6c", 0, 0, 0.4179], ["Co", "3b", 0, 0, 0.5], ["Co", "18h", 0.1626, 0.8374, 0.6272], ["Co", "18h", 0.1668, 0.8332, 0.1294]], "relaxed_in": "r²SCAN", "starting_structure": "a guess, made by putting other elements into another crystal's structure, and relaxing or resizing it with learned potentials"}, "values": {"mean_charges_e": {"Nb": 0.67, "Co": -0.67}, "charges_of_unlike_sites_e": {"Nb1": 0.46, "Nb2": 0.65, "Nb3": 0.87, "Nb4": 0.59, "Nb5": 0.64, "Nb6": 0.7, "Nb7": 0.64, "Co1": -0.37, "Co2": {"from": -0.77, "to": -0.72}, "Co3": {"from": -0.7, "to": -0.61}}, "mean_basin_volumes_Å3": {"Nb": 15.0, "Co": 13.2}}, "ground_state": {"method": "r²SCAN", "program": "our DFT code", "energy_above_hull_meV_per_atom": 53, "magnetic_order": "ferrimagnetic", "kind_of_order_is_decided_in_this_method": false}, "notes_on_the_results": {"notes": ["The remaining notes are on the crystal's structure and ground state.", "The crystal lies 53 meV per atom above another structure of this formula, one built by analogy with a form of NbRh, in space group Pm-3m.", "The magnetic order is undecided, since the lowest states are too close to rank with confidence.", "In its magnetic order, a distortion strains the crystal by up to 2.2% and shifts atoms by up to 0.09 Å, which is averaged out in the structure that is given."]}, "run_times": {"this_property": ["Our DFT code, r²SCAN single point with Bader charges (26 atoms, 240 k-points, spin-polarised): 6.1 min on 16 vCPUs (Intel Xeon)."]}}